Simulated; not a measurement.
{"formula": "Pb2ZrTiO6", "space_group": "R3m", "property": "a dopant's or impurity's charge states, levels and formation energy", "of": {"defect": "interstitial Ni"}, "series": ["Guests between the atoms in Pb2ZrTiO6 (R3m)", "Ni between the atoms in different crystals"], "results": {"r²SCAN": {"method": {"name": "r²SCAN supercell at one k-point, searched from several starting structures in PBEsol, corrected for its size, and set against HSE06's band edges, with the energies of the states that are stable or nearly so from a larger supercell of 130 atoms", "program": "VASP 6.6.1 for the supercells and the alignment of the band edges, and our DFT code for the host's permittivities, gap in HSE06 and competing phases, with our own scripts for the search, the relaxations and the size correction", "known_error": "As it's run here, against 10 measured levels of interstitials (all in Si or Ge), this method was 0.08 eV off on average, or 7% of the gap (18% at worst), where guessing mid-gap is 27% off. Any that it didn't find in the gap (2) count as at its edge. That passed our mark. The tests of the method as it's run here weren't blind: the calculation, and our rules for which values count, were refined after results on those cases had been seen, though nothing was fitted to them. Formation energies were checked only for 8 interstitial 3d metals in Si, and were 0.43 eV (16%) from measured ones on average, and mostly too low.", "formation_energies": "They are VASP's, all lowered by 0.08 eV, which is our DFT code's difference from it on single points at a charge of +2, each with its own elements. That is because VASP's PAW files here are lighter. At a charge of 0 the shifted energy still lies about 0.10 eV below our DFT code's."}, "values": {"host_band_gap_in_HSE06_eV": 3.88, "stable_charges": [4, 3, 2, 1, 0], "further_charges_may_be_stable": true, "transition_levels": [{"charges": "+4/+3", "above_valence_band_eV": 0.66, "below_conduction_band_eV": 3.22}, {"charges": "+3/+2", "above_valence_band_eV": 1.13, "below_conduction_band_eV": 2.75}, {"charges": "+2/+1", "above_valence_band_eV": 2.15, "below_conduction_band_eV": 1.73}, {"charges": "+1/0", "above_valence_band_eV": 3.19, "below_conduction_band_eV": 0.69}], "formation_energy_with_fermi_level_at_valence_band_top_eV": {"+4": -4.75, "+3": -4.09, "+2": -2.96, "+1": -0.81, "0": 2.37}, "formation_energy_with_fermi_level_in_mid_gap_eV": 0.92, "growth_for_these_energies": {"favours_the_defect": "most", "chemical_potentials_from_elements_at_0_K_eV": {"Ni": 0.0}, "in_equilibrium_with": ["elemental Ni"]}, "unpaired_electrons": {"+4": 0, "+3": 1, "+2": 0, "+1": 1, "0": 0}, "capture_of_a_carrier": {"charge_before": 1, "captures": "hole", "zero_phonon_line_eV": 2.15, "relaxation_energy_eV": 1.16, "mean_phonon_energy_meV": 50, "huang_rhys_factor": null, "classical_barrier_to_nonradiative_capture_eV": 0.21, "emission_peak_if_radiative_eV": 0.98, "emission_width_at_300_K_eV": 0.66}}, "bader_charges": {"method": "Bader's partition of r²SCAN's density in our DFT code, on VASP's structures and spins, in units of e. They are usually much smaller than formal charges.", "by_the_cell's_charge": {"+4": {"guest": 1.11, "nearest_neighbours": [{"element": "O", "count": 4, "mean_charge": -1.19, "in_the_perfect_crystal": -1.3}]}, "+3": {"guest": 1.16, "nearest_neighbours": [{"element": "O", "count": 4, "mean_charge": -1.2, "in_the_perfect_crystal": -1.3}]}, "+2": {"guest": 0.96, "nearest_neighbours": [{"element": "O", "count": 4, "mean_charge": -1.22, "in_the_perfect_crystal": -1.3}]}, "+1": {"guest": 0.71, "nearest_neighbours": [{"element": "O", "count": 4, "mean_charge": -1.28, "in_the_perfect_crystal": -1.3}]}, "0": {"guest": 0.34, "nearest_neighbours": [{"element": "O", "count": 3, "mean_charge": -1.27, "in_the_perfect_crystal": -1.3}]}}}, "second_code": {"method": "Our DFT code repeated the stable states in r²SCAN as single points on VASP's structures and spins, with its own PAW files and its own energies of the elements. It then searched each for a lower electronic state, with the spin free and the atoms held. The structures, the band edges, any change in a larger supercell and any hydrogen-like estimate are taken from the first calculation, so those aren't checked.", "levels_above_valence_band": {"(+4/+3)": {"VASP_eV": 0.66, "dft_eV": 0.69, "difference_as_percent_of_the_gap": 0.8}, "(+3/+2)": {"VASP_eV": 1.13, "dft_eV": 1.19, "difference_as_percent_of_the_gap": 1.6}, "(+2/+1)": {"VASP_eV": 2.15, "dft_eV": 2.2, "difference_as_percent_of_the_gap": 1.4}, "(+1/0)": {"VASP_eV": 3.19, "dft_eV": 3.23, "difference_as_percent_of_the_gap": 1.2}}, "formation_energy_from_the_elements_in_mid_gap": {"VASP_eV": 1.0, "dft_eV": 0.92, "difference_as_percent": -8.3}, "search_by_charge": {"+4": "It found no state more than 0.05 eV lower.", "+3": "It found no state more than 0.05 eV lower.", "+2": "It found no state more than 0.05 eV lower.", "+1": "It found no state more than 0.05 eV lower.", "0": "It found no state more than 0.05 eV lower."}}, "g0w0": {"method": "Our DFT code ran G₀W₀ from r²SCAN, without spin–orbit coupling, on the host's own cell, with a k-mesh of 4×4×4, and on the defect's closed shells, with the supercell's 60 sites and one k-point. A closed shell's quasiparticle gives the level with the atoms held, and our own code corrects that for the cell's size, taking its charge as a point. VASP's energy of the relaxation that follows is added where an electron leaves, and subtracted where one arrives. A level that takes several electrons at once is the mean of its steps. These levels weren't converged in the cell's size or checked against measurements, and a d or f level can depend strongly on the functional from which G₀W₀ starts.", "host's_gap_eV": 4.11, "levels": {"(+4/+3)": {"r²SCAN's_level_as_percent_of_HSE06's_gap": 17, "G₀W₀'s_level_above_its_valence_band_eV": 0.74, "as_percent_of_its_gap": 18, "steps": [{"from_charge": 4, "to_charge": 3, "G₀W₀'s_level_with_the_atoms_held_eV": 1.42, "r²SCAN's_relaxation_energy_eV": 0.77, "change_in_a_larger_supercell_eV": 0.08}]}, "(+3/+2)": {"r²SCAN's_level_as_percent_of_HSE06's_gap": 29, "G₀W₀'s_level_above_its_valence_band_eV": 1.14, "as_percent_of_its_gap": 28, "steps": [{"from_charge": 2, "to_charge": 3, "G₀W₀'s_level_with_the_atoms_held_eV": 0.63, "r²SCAN's_relaxation_energy_eV": 0.5, "change_in_a_larger_supercell_eV": 0.01}]}, "(+2/+1)": {"r²SCAN's_level_as_percent_of_HSE06's_gap": 55, "G₀W₀'s_level_above_its_valence_band_eV": 2.38, "as_percent_of_its_gap": 58, "steps": [{"from_charge": 2, "to_charge": 1, "G₀W₀'s_level_with_the_atoms_held_eV": 3.52, "r²SCAN's_relaxation_energy_eV": 1.1, "change_in_a_larger_supercell_eV": -0.05}]}, "(+1/0)": {"r²SCAN's_level_as_percent_of_HSE06's_gap": 82, "G₀W₀'s_level_above_its_valence_band_eV": 3.34, "as_percent_of_its_gap": 81, "steps": [{"from_charge": 0, "to_charge": 1, "G₀W₀'s_level_with_the_atoms_held_eV": 1.99, "r²SCAN's_relaxation_energy_eV": 1.3, "change_in_a_larger_supercell_eV": 0.05}]}}}}, "HSE06": {"method": {"name": "HSE06 supercell at one k-point, with the atoms relaxed from where r²SCAN left them after a search in PBEsol, and also from where the other hybrid did, and corrected for its size, with r²SCAN's changes of energy in a larger supercell of 130 atoms", "program": "Our DFT code, after the semilocal runs in VASP 6.6.1, with our own scripts for the search, the relaxations and the size correction", "known_error": "As it's run here, against 9 measured levels of interstitials (all in Si or Ge), this method was 0.13 eV off on average, or 12% of the gap (28% at worst), where guessing mid-gap is 26% off. Any that it didn't find in the gap (2) count as at its edge. That missed our pass mark, since it lacked over a fifth of the levels. It gave no value for 1 more. The tests of the method as it's run here weren't blind: the calculation, and our rules for which values count, were refined after results on those cases had been seen, though nothing was fitted to them."}, "values": {"host_band_gap_eV": 3.92, "stable_charges": [4, 3, 2, 1, 0], "further_charges_may_be_stable": true, "transition_levels": [{"charges": "+4/+3", "above_valence_band_eV": 0.43, "below_conduction_band_eV": 3.49}, {"charges": "+3/+2", "above_valence_band_eV": 1.02, "below_conduction_band_eV": 2.9}, {"charges": "+2/+1", "above_valence_band_eV": 2.11, "below_conduction_band_eV": 1.81}, {"charges": "+1/0", "above_valence_band_eV": 3.87, "below_conduction_band_eV": 0.05}], "capture_of_a_carrier": {"charge_before": 1, "captures": "hole", "zero_phonon_line_eV": 2.11, "relaxation_energy_eV": 0.66, "mean_phonon_energy_meV": 50, "huang_rhys_factor": null, "classical_barrier_to_nonradiative_capture_eV": 0.79, "emission_peak_if_radiative_eV": 1.45, "emission_width_at_300_K_eV": 0.5}}}, "DD-RSH-CAM": {"method": {"name": "DD-RSH-CAM supercell at one k-point, with the atoms relaxed from where r²SCAN left them after a search in PBEsol, and also from where the other hybrid did, and corrected for its size, with r²SCAN's changes of energy in a larger supercell of 130 atoms", "program": "Our DFT code, after the semilocal runs in VASP 6.6.1, with our own scripts for the search, the relaxations and the size correction", "known_error": "As it's run here, against 9 measured levels of interstitials (all in Si or Ge), this method was 0.23 eV off on average, or 20% of the gap (54% at worst), and mostly too high, where guessing mid-gap is 26% off. Any that it didn't find in the gap (2) count as at its edge. That missed our pass mark, since it lacked over a fifth of the levels. It gave no value for 1 more. The tests of the method as it's run here weren't blind: the calculation, and our rules for which values count, were refined after results on those cases had been seen, though nothing was fitted to them."}, "values": {"host_band_gap_eV": 4.42, "stable_charges": [4, 3, 2, 1, 0], "further_charges_may_be_stable": true, "transition_levels": [{"charges": "+4/+3", "above_valence_band_eV": 0.46, "below_conduction_band_eV": 3.95}, {"charges": "+3/+2", "above_valence_band_eV": 0.48, "below_conduction_band_eV": 3.94}, {"charges": "+2/+1", "above_valence_band_eV": 3.51, "below_conduction_band_eV": 0.91}, {"charges": "+1/0", "above_valence_band_eV": null, "below_conduction_band_eV": null}], "capture_of_a_carrier": {"charge_before": 1, "captures": "hole", "zero_phonon_line_eV": 3.51, "relaxation_energy_eV": 0.76, "mean_phonon_energy_meV": 52, "huang_rhys_factor": null, "classical_barrier_to_nonradiative_capture_eV": 2.49, "emission_peak_if_radiative_eV": 2.75, "emission_width_at_300_K_eV": 0.54}}}}, "agreement": "The functionals r²SCAN, HSE06 and DD-RSH-CAM agree that this defect can turn positive (a donor level), and that it is stable at a charge of +4, +3, +2, +1 and 0. A level counts here however deep it is, and needn't dope the crystal. Further charges may be stable in each. Of the levels that can be compared, (+2/+1) differs most: r²SCAN, HSE06 and DD-RSH-CAM put it 55%, 54% and 79% of the way up their gaps, and differ by 25% of the gap. Levels that aren't settled in DD-RSH-CAM are left out of this comparison, and may differ more. These results aren't independent: the hybrids start from r²SCAN's structures and spins, or from each other's, and try no other charge, and r²SCAN takes HSE06's band edges. At a charge of +2 their spins differ, with a net moment of 0 μB in r²SCAN, 2 μB in HSE06 and 2 μB in DD-RSH-CAM.", "formation_energy_from_the_elements_in_mid_gap": {"about": "The guest comes from its element at 0 K, and any atom that it replaces returns to its own, so no compound limits their chemical potentials. The Fermi level is in the middle of HSE06's gap, and each method has its own lowest charge there. The elements have r²SCAN's structures and magnetic orders in each method, but for weak moments and moves worth under 0.05 eV, and any change that r²SCAN found in a larger supercell is added in each. Unless it's noted otherwise, the r²SCAN and rev-vdW-DF2 values are VASP's, shifted by our DFT code's difference from it on single points in r²SCAN. The HSE06 value comes from the same code and supercells as its levels, with no dispersion forces. The rev-vdW-DF2 value comes from single points in VASP on r²SCAN's structures and spins, at each charge within 0.5 eV of the lowest in r²SCAN. HSE06's and rev-vdW-DF2's formation energies haven't been checked against measurements. HSE06's value rests on elemental Ni, and a hybrid is poorly suited to a magnetic metal.", "r²SCAN": {"program": "VASP, shifted towards our DFT code", "charge": 2, "energy_eV": 0.92}, "HSE06": {"program": "our DFT code", "charge": 2, "energy_eV": 0.46, "by_charge_with_fermi_level_at_valence_band_top_eV": {"+4": -4.92, "+3": -4.49, "+2": -3.46, "+1": -1.35, "0": 2.52}}, "rev-vdW-DF2": {"program": "VASP, shifted towards our DFT code", "charge": 2, "energy_eV": 1.26}, "agreement": {"on_the_sign": "they agree", "spread_eV": 0.8, "spread_as_percent_of_the_mean_size": 91}}, "explaining_quantities": {"about": "These are for the first supercell, and the charges that came out stable, except those whose energy is only an estimate. Each functional relaxes from the last one's structure, and stops once it's predicted to gain under 8 meV more (16 in r²SCAN, after its first step), so distances may be a few hundredths of an Å off its own minimum, or still the last one's. One k-point can split bonds that should be equal, by as much as 6% for a soft centre in a narrow gap, and so a splitting of that size doesn't show a real distortion. A guest's move off its site may be false too. Orbitals are Kohn–Sham ones at the supercell's one k-point, which misses the band edges, and count from that functional's own valence-band top with no correction for the cell's charge, so they aren't transition levels. The nearest atoms needn't all be bonded.", "host_band_edges_on_r²SCAN's_structure_with_the_mean_potentials_aligned": {"r²SCAN": {"valence_band_top_eV": 0.0, "conduction_band_bottom_eV": 2.99}, "HSE06": {"valence_band_top_eV": -0.43, "conduction_band_bottom_eV": 3.45}}, "host_static_permittivity_in_r²SCAN_principal_values": [30.0, 177.4, 177.4], "r²SCAN": {"moments_and_shares": "within VASP's atomic spheres", "by_charge": {"+4": {"nearest_atoms_Å": {"O": [1.86, 1.86, 1.86, 1.87]}, "largest_move_of_a_host_atom_Å": 0.81, "the_cell's_moment_μB": 0, "highest_filled_orbital": {"eV": -0.11, "percent_on_the_guest": 4}, "lowest_empty_orbital": {"eV": 0.74, "percent_on_the_guest": 28}}, "+3": {"nearest_atoms_Å": {"O": [1.87, 1.87, 1.87, 1.87]}, "largest_move_of_a_host_atom_Å": 0.71, "the_cell's_moment_μB": 1, "moment_on_the_guest_μB": 0.59, "highest_filled_orbital": {"eV": 0.0, "percent_on_the_guest": 18}, "lowest_empty_orbital": {"eV": 0.84, "percent_on_the_guest": 51}}, "+2": {"nearest_atoms_Å": {"O": [1.88, 1.88, 1.88, 1.88]}, "largest_move_of_a_host_atom_Å": 0.75, "the_cell's_moment_μB": 0, "highest_filled_orbital": {"eV": 0.7, "percent_on_the_guest": 55}, "lowest_empty_orbital": {"eV": 2.48, "percent_on_the_guest": 64}}, "+1": {"nearest_atoms_Å": {"O": [2.02, 2.02, 2.04, 2.06]}, "largest_move_of_a_host_atom_Å": 0.67, "the_cell's_moment_μB": 1, "moment_on_the_guest_μB": 0.89, "highest_filled_orbital": {"eV": 1.47, "percent_on_the_guest": 65}, "lowest_empty_orbital": {"eV": 3.06, "percent_on_the_guest": 1}}, "0": {"nearest_atoms_Å": {"O": [1.91, 1.97, 2.03], "Pb": [2.55]}, "largest_move_of_a_host_atom_Å": 0.69, "the_cell's_moment_μB": 0, "highest_filled_orbital": {"eV": 1.63, "percent_on_the_guest": 66}, "lowest_empty_orbital": {"eV": 3.07, "percent_on_the_guest": 0}}}}, "HSE06": {"moments_and_shares": "Hirshfeld's and Voronoi's, in our DFT code", "by_charge": {"+4": {"nearest_atoms_Å": {"O": [1.85, 1.85, 1.85, 1.86]}, "largest_move_of_a_host_atom_Å": 0.89, "the_cell's_moment_μB": 0, "highest_filled_orbital": {"eV": -0.08, "percent_on_the_guest": 5}, "lowest_empty_orbital": {"eV": 1.59, "percent_on_the_guest": 20}}, "+3": {"nearest_atoms_Å": {"O": [1.86, 1.86, 1.86, 1.86]}, "largest_move_of_a_host_atom_Å": 0.72, "the_cell's_moment_μB": 1, "moment_on_the_guest_μB": 0.7, "highest_filled_orbital": {"eV": -0.1, "percent_on_the_guest": 6}, "lowest_empty_orbital": {"eV": 1.84, "percent_on_the_guest": 52}}, "+2": {"nearest_atoms_Å": {"O": [1.99, 2.0, 2.0, 2.01]}, "largest_move_of_a_host_atom_Å": 0.72, "the_cell's_moment_μB": 2, "moment_on_the_guest_μB": 1.57, "highest_filled_orbital": {"eV": -0.06, "percent_on_the_guest": 19}, "lowest_empty_orbital": {"eV": 2.93, "percent_on_the_guest": 59}}, "+1": {"nearest_atoms_Å": {"O": [2.05, 2.05, 2.05, 2.05]}, "largest_move_of_a_host_atom_Å": 0.7, "the_cell's_moment_μB": 1, "moment_on_the_guest_μB": 0.93, "highest_filled_orbital": {"eV": 1.38, "percent_on_the_guest": 57}, "lowest_empty_orbital": {"eV": 4.05, "percent_on_the_guest": 0}}, "0": {"nearest_atoms_Å": {"O": [1.9, 1.97, 2.07], "Pb": [2.55]}, "largest_move_of_a_host_atom_Å": 0.72, "the_cell's_moment_μB": 0, "highest_filled_orbital": {"eV": 1.73, "percent_on_the_guest": 54}, "lowest_empty_orbital": {"eV": 4.02, "percent_on_the_guest": 0}}}}, "DD-RSH-CAM": {"moments_and_shares": "Hirshfeld's and Voronoi's, in our DFT code", "by_charge": {"+4": {"nearest_atoms_Å": {"O": [1.85, 1.85, 1.86, 1.86]}, "largest_move_of_a_host_atom_Å": 0.92, "the_cell's_moment_μB": 0, "moment_on_the_guest_μB": 1.14, "highest_filled_orbital": {"eV": -0.14, "percent_on_the_guest": 2}, "lowest_empty_orbital": {"eV": 1.71, "percent_on_the_guest": 4}}, "+3": {"nearest_atoms_Å": {"O": [1.85, 1.86, 1.86, 1.87]}, "largest_move_of_a_host_atom_Å": 0.79, "the_cell's_moment_μB": 1, "moment_on_the_guest_μB": 1.2, "highest_filled_orbital": {"eV": -0.16, "percent_on_the_guest": 2}, "lowest_empty_orbital": {"eV": 2.57, "percent_on_the_guest": 37}}, "+2": {"nearest_atoms_Å": {"O": [1.99, 2.0, 2.0, 2.01]}, "largest_move_of_a_host_atom_Å": 0.8, "the_cell's_moment_μB": 2, "moment_on_the_guest_μB": 1.75, "highest_filled_orbital": {"eV": -0.2, "percent_on_the_guest": 2}, "lowest_empty_orbital": {"eV": 4.5, "percent_on_the_guest": 29}}, "+1": {"nearest_atoms_Å": {"O": [2.05, 2.06, 2.06, 2.06]}, "largest_move_of_a_host_atom_Å": 0.72, "the_cell's_moment_μB": 1, "moment_on_the_guest_μB": 1.04, "highest_filled_orbital": {"eV": 1.77, "percent_on_the_guest": 58}, "lowest_empty_orbital": {"eV": 4.71, "percent_on_the_guest": 0}}}}}, "structure": {"host": {"relaxed_in": "r²SCAN", "relaxed_by": "our DFT code", "cell": {"a": 5.734, "c": 14.243}, "sites": [["Pb", "3a", 0, 0, 0], ["Pb", "3a", 0, 0, 0.4975], ["Zr", "3a", 0, 0, 0.7297], ["Ti", "3a", 0, 0, 0.2297], ["O", "9b", 0.1667, 0.8333, 0.2936], ["O", "9b", 0.1768, 0.8232, 0.7988]], "starting_structure": "a calculated one from the Materials Project"}, "defect_in_r²SCAN": {"supercell_vectors_Å": [[5.734, -6.621, -4.748], [-2.867, 8.276, -4.748], [5.734, 6.621, 4.748]], "the_16_nearest_atoms_from_the_guest_by_charge_Å": {"+4": [["O", -1.18, -0.85, 1.15], ["O", 1.28, 0.81, -1.07], ["O", 0.02, 1.54, 1.05], ["O", 0.02, -1.59, -0.99], ["Pb", -2.16, 0.77, -1.0], ["Pb", 1.74, -0.91, 1.81], ["Zr", 1.51, -0.88, -2.28], ["Ti", 1.53, 2.5, 0.18], ["Ti", -1.42, -2.61, 0.26], ["Zr", -1.41, 0.77, 2.57], ["O", -2.73, -1.49, -1.07], ["O", -2.91, 1.42, 1.09], ["O", 2.85, 1.52, 1.19], ["O", 0.28, 3.41, -1.15], ["O", 0.2, 0.03, 3.64], ["O", 0.05, -0.14, -3.65]], "+3": [["O", 0.05, -1.54, -1.06], ["O", 0.01, 1.56, 1.03], ["O", 1.32, -0.8, 1.06], ["O", -1.29, 0.83, -1.07], ["Pb", -1.7, -0.95, 1.72], ["Pb", 2.03, 1.14, -1.18], ["Zr", -1.39, -0.8, -2.37], ["Ti", -1.38, 2.6, 0.08], ["Ti", 1.59, -2.49, 0.08], ["Zr", 1.52, 0.86, 2.46], ["O", 2.84, -1.63, -1.21], ["O", -2.83, 1.73, 1.1], ["O", 2.96, 1.63, 1.06], ["O", 0.11, -3.39, 1.09], ["O", -0.06, 3.35, -1.23], ["O", -2.9, -1.69, -1.28]], "+2": [["O", 0.02, -1.56, -1.05], ["O", -0.03, 1.55, 1.06], ["O", 1.3, -0.82, 1.08], ["O", -1.31, 0.83, -1.06], ["Pb", 1.94, 1.11, -1.3], ["Pb", -1.73, -0.96, 1.71], ["Zr", -1.45, -0.81, -2.3], ["Ti", -1.42, 2.56, 0.13], ["Ti", 1.53, -2.5, 0.12], ["Zr", 1.47, 0.83, 2.47], ["O", 2.8, -1.67, -1.21], ["O", -2.87, 1.68, 1.13], ["O", -0.07, 3.33, -1.2], ["O", 0.05, -3.38, 1.12], ["O", 2.93, 1.67, 1.13], ["O", -0.12, 0.01, 3.6]], "+1": [["O", 1.42, -0.85, 1.15], ["O", -1.35, 0.93, -1.17], ["O", 0.06, -1.7, -1.13], ["O", 0.02, 1.74, 1.11], ["Pb", 1.97, 1.05, -1.24], ["Pb", -1.77, -0.95, 1.63], ["Zr", -1.37, -0.8, -2.29], ["Ti", 1.5, -2.47, 0.13], ["Ti", -1.38, 2.56, 0.14], ["Zr", 1.44, 0.86, 2.46], ["O", 2.81, -1.53, -1.23], ["O", -2.81, 1.64, 1.09], ["O", 2.97, 1.63, 1.05], ["O", -2.93, -1.6, -1.24], ["O", 0.14, -3.41, 1.1], ["O", -0.1, 3.41, -1.21]], "0": [["O", 0.12, 1.62, 1.0], ["O", 0.23, -1.37, -1.4], ["O", -1.46, -0.86, 1.12], ["Pb", 2.03, -0.95, 1.21], ["Pb", -1.68, 1.08, -1.61], ["Ti", -1.27, 0.85, 2.16], ["Zr", -1.25, -2.42, -0.23], ["Zr", 1.52, 2.4, -0.28], ["O", 2.0, 1.07, -1.88], ["Ti", 1.58, -0.73, -2.57], ["O", -2.65, 1.58, 0.75], ["O", -0.07, 0.03, 3.37], ["O", 0.13, -3.43, 0.86], ["O", -2.73, -1.64, -1.57], ["O", 3.17, 1.68, 0.73], ["O", 0.11, 3.39, -1.54]]}}}, "notes": {"on all the methods": ["Charges from +4 to 0 were calculated, in a supercell of 60 atoms whose images lie 10.0 Å apart. There, at one mean-value k-point, away from Γ, VASP relaxed 116 defect structures with PBEsol, and then, with r²SCAN, the best at each charge that the defect held. A relaxation stops, often at its first step in the second functional, once it is predicted to gain under 4 meV more in the first or 8 meV in the second (16 after its first step), and that gain is counted. One that runs out of steps may have up to 50 meV left. The size correction (after Kumagai and Oba) uses a static permittivity of 30 to 177 by axis. Of the structures in PBEsol, 60 began from random places, at charges of +4, +3, +2, +1 and 0, and five of these came to no usable end. Where PBEsol left other forms near the best there, the lowest few were relaxed in r²SCAN too. Last, two in PBEsol began from the best structure of a nearby charge. That stage, with its finds carried to nearby charges, lowered the first supercell's own state by 0.15 eV at +4 and 0.10 eV at 0. Since the first supercell's size can decide between close structures, seven more of them, at charges of +4, +3, +2, +1 and 0, were relaxed in r²SCAN in a larger one too. For the charge +4 such a structure lies 0.14 eV (4% of HSE06's gap) below the earlier choice there, and 0.12 eV above it in the first supercell. It takes that one's place in both cells. A structure that was replaced didn't go on to the hybrids, in which it could be the lower.", "Only its likeliest places and some random ones were calculated, so a lower one may have been missed.", "A guest that takes a host atom's site, and leaves that atom between the others, can count as this defect too, but the search often misses such forms. The values aren't compared with those of the two as separate defects, which may cost less.", "Only the nearest neighbours are listed, so longer bonds may be left out.", "Every value leaves out spin–orbit coupling, which in r²SCAN narrows the host's gap by 0.03 eV (1%).", "The host was relaxed with its symmetry kept. On a coarser k-mesh that both codes took, VASP's gap with the supercell's PAW files differs from our DFT code's in HSE06 by −0.056 eV (−1.4%), and in DD-RSH-CAM by +0.013 eV (+0.3%). The conduction-band bottom is set by our DFT code's gap, so depths below it from VASP's cells would change by as much against VASP's own.", "DD-RSH-CAM's share of exact exchange comes from the electronic permittivity in r²SCAN, and wasn't made self-consistent. Fitted to the screening in the random-phase approximation on r²SCAN's bands, its inverse range is 1.40 Å⁻¹.", "The search can still miss a lower structure. In 91 settled defects of a random sample, twelve further random starting structures at each charge that they held lowered the least energy at some Fermi level by over 0.1 eV in 11, in r²SCAN's first supercell. The median of those falls was 0.4 eV (17% of the gap), and the largest 1.9 eV. Counting unstable charges too, 27 of 424 states fell by over 0.1 eV. This record's values include no such further random structures.", "At a charge of +4 and 0, the stage with random starts replaced the search's earlier state, for a gain of under 0.5 eV. That earlier state may not have gone on to any larger supercell or hybrid, where it could be the lower. ", "To scale any error here, 0.1 eV is 2.6% of this crystal's gap in HSE06. The tests and other runs of ours that the methods' notes cite mostly used earlier builds of the programs."], "on r²SCAN": ["Aligned by the mean electrostatic potential, HSE06's valence-band top lies 0.43 eV below r²SCAN's, and its conduction-band bottom 0.46 eV above r²SCAN's, whose gap is 2.99 eV with the supercell's settings. Unless it is said below, a deep level stays put while those edges move, so its depth changes by that edge's shift.", "With r²SCAN, VASP also relaxed the states that are stable or nearly so in a larger supercell, of 130 atoms whose images lie 12.8 Å apart, and corrected them likewise. That changed their energies by +0.05 eV at +4, +0.13 eV at +3, +0.14 eV at +2, +0.10 eV at +1 and +0.15 eV at 0. The results include those changes, while the structures and the relaxation that follows a capture are the first cell's. Any other charge takes the change of the nearest one that was repeated, or of that one's earlier structure where the larger cell chose another. Counting from the valence-band top, and with the structures that the larger cell chose, the first cell alone gave (+4/+3) at 0.58 eV; (+3/+2) at 1.12 eV; (+2/+1) at 2.19 eV; (+1/0) at 3.13 eV. A still larger cell might move the formation energy by up to as much again, either way.", "At a charge of +2, it has 4 O at 1.88 Å, and one Pb atom has moved 0.8 Å away from it. At a charge of +1, with one unpaired electron and 78% of the atoms' spin on one Ni, it has 4 O at 2.02 to 2.06 Å. At a charge of +3, with one unpaired electron and 56% of the atoms' spin on one Ni, it has 4 O at 1.87 Å, and one Pb atom has moved 0.7 Å away from it. At a charge of +4, it has 4 O at 1.86 Å, and one Pb atom has moved 0.8 Å away from it. At a charge of 0, it has 3 O at 1.91 to 2.03 Å.", "At a charge of +1 the defect can capture a hole from the valence-band top, which frees 2.15 eV. The atoms then move, by 6.9 amu^½ Å in mass-weighted distance, and give 1.16 eV to phonons, so the emission peaks at 0.98 eV. Of that relaxation, 0.29 eV is the correction for the cell's size, mostly for the ions' polarisation beyond it. The motion and its forces are only those within the cell. By the forces that set off that motion, the phonons' mean energy is 50 meV. That makes the band 0.57 eV wide at half its height in the cold, and 0.66 eV at 300 K. The two states' parabolas cross 0.21 eV up, which is the classical barrier to capture without light. Any error in HSE06's gap passes into these energies. Stiff modes rule the phonons' mean energy, and far softer ones the atoms' motion, so that Huang–Rhys factor can't be trusted. This isn't the light of a transition within Ni's own d or f shells, which wasn't calculated. In our tests of an earlier version of this method in GaN, emission peaks were 0.15 to 0.9 eV too low, or 4 to 26% of its gap.", "At a charge of +4, +2 and 0 at least one starting structure didn't settle, or moved atoms too far out for this cell, and is left out. Where Ni has a partly filled d or f shell, its levels are less sure, since r²SCAN misplaces such a shell. No run was made at a negative charge, since the search stops where PBEsol shows no level of the defect's own for more electrons, so such a state isn't ruled out. The search stops at a charge of +4, though the defect may have more electrons to lose. So a level may be missing, and the formation energy too high where the Fermi level is low.", "With the Fermi level less than 1.48 eV above the valence-band top its energy is below zero, so it would form until it had pushed the Fermi level back.", "In such a compound of Pb and Ti, HSE06's gap may be too wide as well as too narrow, and the levels' depths err with it. The edges' error also passes into the formation energies of charged states, and of those with a shallow or localised carrier.", "The chemical potentials rest on energies at 0 K in r²SCAN, by our DFT code, of the elements, the host and any competing phases, each relaxed within its symmetry and searched for lower magnetic states in small cells. Those phases were picked from lists of known and predicted crystals by earlier calculations and learned potentials' estimates, so one may have been missed. Unmeasured cells that seem to be only the host with a little of the guest weren't counted."], "on HSE06": ["Our DFT code then relaxed the perfect cell and eight of the defect's structures in HSE06, on the same lattice. The perfect cell's atoms moved by up to 0.04 Å, which gained 0.07 eV, and the defect's structures were given the same moves beforehand. The valence-band top and the gap of 3.92 eV are HSE06's by our DFT code for the crystal's own cell, whose atoms were relaxed likewise, but on a k-mesh and with its symmetry kept. That widened the gap by 0.04 eV.", "At each structure's end our DFT code searched for a lower electronic state, with the net spin free. The atoms were held in that search, so it can miss a state that is lower only once they have moved. For the states that count it found none more than 0.03 eV lower.", "At a charge of +4 the defect was also relaxed from the structure and spin that it has in DD-RSH-CAM, which gave no clearly lower state that it holds tightly. At a charge of 0 the defect was also relaxed from the structure and spin that it has in DD-RSH-CAM, which gave no clearly lower state that it holds tightly.", "With r²SCAN, VASP also relaxed the states that are stable or nearly so in a larger supercell, of 130 atoms whose images lie 12.8 Å apart, and corrected them likewise. That changed their energies by +0.05 eV at +4, +0.13 eV at +3, +0.14 eV at +2, +0.10 eV at +1 and +0.15 eV at 0. HSE06 wasn't run in that cell, and its energies at those charges are given the same changes. Any other charge takes the change of the nearest one that was repeated, or of that one's earlier structure where the larger cell chose another.", "As the Fermi level rises through the gap, the defect's charge goes from +4 to +3, then +2, then +1, then 0. (+4/+3) lies 0.43 eV above the valence-band top and 3.49 eV below the conduction-band bottom. (+3/+2) lies 1.02 eV above the valence-band top and 2.90 eV below the conduction-band bottom. (+2/+1) lies 2.11 eV above the valence-band top and 1.81 eV below the conduction-band bottom. (+1/0) lies 3.87 eV above the valence-band top and 0.05 eV below the conduction-band bottom. No negative state was found to be stable in the gap.", "Counting from the valence-band top, the study from r²SCAN's energies, in HSE06's gap of 3.88 eV on r²SCAN's structure, has (+4/+3) at 0.66 eV; (+3/+2) at 1.13 eV; (+2/+1) at 2.15 eV; (+1/0) at 3.19 eV.", "At a charge of +2, with two unpaired electrons and 78% of the atoms' spin on one Ni, it has 4 O at 2.00 Å, and one Pb atom has moved 0.7 Å away from it. At a charge of +3, with one unpaired electron and 62% of the atoms' spin on one Ni, it has 4 O at 1.86 Å, and one Pb atom has moved 0.7 Å away from it. At a charge of +1, with one unpaired electron and 81% of the atoms' spin on one Ni, it has 4 O at 2.05 Å. At a charge of +4, it has 4 O at 1.85 Å, and one Pb atom has moved 0.9 Å away from it. At a charge of 0, it has 3 O at 1.90 to 2.07 Å, and one Pb atom has moved 0.7 Å away from it.", "The defect's own relaxation in HSE06 gained 0.13 eV at +4, 0.06 eV at +3, 0.03 eV at +2, 0.08 eV at +1 and 0.06 eV at 0.", "At a charge of +1 the defect can capture a hole from the valence-band top, which frees 2.11 eV. The atoms then move, by 5.2 amu^½ Å in mass-weighted distance, and give 0.66 eV to phonons, so the emission peaks at 1.45 eV. Of that relaxation, 0.28 eV is the correction for the cell's size, mostly for the ions' polarisation beyond it. The motion and its forces are only those within the cell. By the forces that set off that motion, the phonons' mean energy is 50 meV. That makes the band 0.43 eV wide at half its height in the cold, and 0.50 eV at 300 K. The two states' parabolas cross 0.79 eV up, which is the classical barrier to capture without light. Any error in HSE06's gap passes into these energies. Stiff modes rule the phonons' mean energy, and far softer ones the atoms' motion, so that Huang–Rhys factor can't be trusted. This isn't the light of a transition within Ni's own d or f shells, which wasn't calculated. This hybrid's light, as it's calculated here, wasn't checked against measurement.", "At a charge of +4, +2 and 0 at least one starting structure didn't settle, or moved atoms too far out for this cell, and is left out. Where Ni has a partly filled d or f shell, its levels are less sure, since its starting structures and spins come from semilocal functionals, and a hybrid too can misplace such a shell. No run was made at a negative charge, since the search stops where PBEsol shows no level of the defect's own for more electrons, so such a state isn't ruled out. The search stops at a charge of +4, though the defect may have more electrons to lose. So a level may be missing where the Fermi level is low.", "In such a compound of Pb and Ti, HSE06's gap may be too wide as well as too narrow, and the levels' depths err with it."], "on DD-RSH-CAM": ["Our DFT code then relaxed the perfect cell and eight of the defect's structures in DD-RSH-CAM, on the same lattice. The perfect cell's atoms moved by up to 0.06 Å, which gained 0.17 eV, and the defect's structures were given the same moves beforehand. The valence-band top and the gap of 4.42 eV are DD-RSH-CAM's by our DFT code for the crystal's own cell, whose atoms were relaxed likewise, but on a k-mesh and with its symmetry kept. That widened the gap by 0.05 eV. DD-RSH-CAM's share of exact exchange falls from 100% at short range to 16% at long range, which is the inverse of the crystal's electronic permittivity, and is half way between at 0.3 Å. Where a band edge is made of d levels whose shell isn't full, DD-RSH-CAM's gap can be far too wide: by 1 to 3 eV in the monoxides from MnO to NiO (Liu et al., 2020, J. Phys.: Condens. Matter 32, 015502). In our tests it is 0.7 eV too wide in TiO₂, whose shell is empty, and in LiCoO₂, whose cobalt has no moment, it is 6.5 eV where HSE06 gives 4.2.", "At each structure's end our DFT code searched for a lower electronic state, with the net spin free. The atoms were held in that search, so it can miss a state that is lower only once they have moved. At a charge of +4 the state that counts is that search's, with opposed moments and no net spin, and lies 0.42 eV below the state with no net spin from which the search began, which is part of its gain on relaxing. At a charge of +2 the state that counts is that search's, with two unpaired electrons, and lies 1.12 eV below the state with no net spin from which the search began, which is part of its gain on relaxing. At a charge of 0 the state that counts is that search's, with opposed moments and no net spin, and lies 0.68 eV below the state with no net spin from which the search began, which is part of its gain on relaxing.", "At a charge of +4 the defect was also relaxed from the structure and spin that it has in HSE06, which gave no clearly lower state that it holds tightly. At a charge of 0 the defect was also relaxed from the structure and spin that it has in HSE06, which gave no clearly lower state that it holds tightly.", "With r²SCAN, VASP also relaxed the states that are stable or nearly so in a larger supercell, of 130 atoms whose images lie 12.8 Å apart, and corrected them likewise. That changed their energies by +0.05 eV at +4, +0.13 eV at +3, +0.14 eV at +2, +0.10 eV at +1 and +0.15 eV at 0. DD-RSH-CAM wasn't run in that cell, and its energies at those charges are given the same changes. Any other charge takes the change of the nearest one that was repeated, or of that one's earlier structure where the larger cell chose another.", "As the Fermi level rises through the gap, the defect's charge goes from +4 to +3, then +2, then +1, then 0. (+4/+3) lies 0.46 eV above the valence-band top and 3.95 eV below the conduction-band bottom. (+3/+2) lies 0.48 eV above the valence-band top and 3.94 eV below the conduction-band bottom. (+2/+1) lies 3.51 eV above the valence-band top and 0.91 eV below the conduction-band bottom. (+1/0) isn't settled: at a charge of 0, a further electron may well be held like the one before it, but this method can't show by how much. It isn't known whether the defect can turn negative.", "Counting from the valence-band top, the study from r²SCAN's energies, in HSE06's gap of 3.9 eV, has (+4/+3) at 0.66 eV; (+3/+2) at 1.13 eV; (+2/+1) at 2.15 eV; (+1/0) at 3.19 eV. That puts (+4/+3) 3.22 eV, (+3/+2) 2.75 eV, (+2/+1) 1.73 eV and (+1/0) 0.69 eV below HSE06's conduction-band bottom.", "At a charge of +2, with two unpaired electrons and 87% of the atoms' spin on one Ni, it has 4 O at 2.00 Å, and one Pb atom has moved 0.8 Å away from it. At a charge of +3, with one unpaired electron and 66% of the atoms' spin on one Ni, it has 4 O at 1.86 Å, and one Pb atom has moved 0.8 Å away from it. At a charge of +1, with one unpaired electron and 82% of the atoms' spin on one Ni, it has 4 O at 2.06 Å, and one Pb atom has moved 0.7 Å away from it. At a charge of +4, it has 4 O at 1.85 Å, and one Pb atom has moved 0.9 Å away from it.", "At a charge of 0 it can rearrange, but the best such structure that was found misses being stable by 0.38 eV where it comes nearest: it has 3 O at 2.00 to 2.05 Å, and one Pb atom has moved 0.8 Å away from it.", "The defect's own relaxation in DD-RSH-CAM gained 0.79 eV at +4, 0.14 eV at +3, 1.25 eV at +2, 0.16 eV at +1 and 0.95 eV at 0.", "At a charge of +1 the defect can capture a hole from the valence-band top, which frees 3.51 eV. The atoms then move, by 6.4 amu^½ Å in mass-weighted distance, and give 0.76 eV to phonons, so the emission peaks at 2.75 eV. Of that relaxation, 0.29 eV is the correction for the cell's size, mostly for the ions' polarisation beyond it. The motion and its forces are only those within the cell. By the forces that set off that motion, the phonons' mean energy is 52 meV. That makes the band 0.47 eV wide at half its height in the cold, and 0.54 eV at 300 K. The two states' parabolas cross 2.5 eV up, which is the classical barrier to capture without light. Any error in DD-RSH-CAM's gap passes into these energies. Stiff modes rule the phonons' mean energy, and far softer ones the atoms' motion, so that Huang–Rhys factor can't be trusted. This isn't the light of a transition within Ni's own d or f shells, which wasn't calculated. This hybrid's light, as it's calculated here, wasn't checked against measurement.", "At a charge of +4, +2 and 0 at least one starting structure didn't settle, or moved atoms too far out for this cell, and is left out. Where Ni has a partly filled d or f shell, its levels are less sure, since its starting structures and spins come from semilocal functionals, and a hybrid too can misplace such a shell. The search stops at a charge of +4, though the defect may have more electrons to lose. So a level may be missing where the Fermi level is low.", "These further numbers aren't settled. By DD-RSH-CAM's own states, at +4, +3, +2, +1 and 0, (+1/0) lies 0.38 eV inside the conduction band.", "The charge +3 is stable by only 0.01 eV, which is within this method's error, so it may not be stable at all."]}, "run_times": ["HSE06 single point, with a search for lower states, in our DFT code (60 atoms): 20 s on one H200.", "HSE06 relaxation, with a search for lower states, in our DFT code (60 atoms): 18 s on one H200.", "HSE06 band edges of the host in our DFT code (10 atoms): 26 s on 16 vCPUs (AMD EPYC).", "HSE06 relaxation of the host's own cell in our DFT code (10 atoms): 149 s on 8 vCPUs (Intel Xeon).", "HSE06 band edges of the host in our DFT code (10 atoms): 80 s on 8 vCPUs (Intel Xeon).", "HSE06 relaxation, with a search for lower states, in our DFT code, 9 runs (60 to 61 atoms): 276 to 1,730 s each on 8 vCPUs (AMD EPYC, Intel Xeon).", "DD-RSH-CAM single point, with a search for lower states, in our DFT code (60 atoms): 26 s on one H200.", "DD-RSH-CAM relaxation, with a search for lower states, in our DFT code (60 atoms): 20 s on one H100.", "DD-RSH-CAM band edges of the host in our DFT code (10 atoms): 46 s on 16 vCPUs (AMD EPYC).", "DD-RSH-CAM relaxation of the host's own cell in our DFT code (10 atoms): 126 s on 8 vCPUs (AMD EPYC).", "DD-RSH-CAM band edges of the host in our DFT code (10 atoms): 94 s on 8 vCPUs (AMD EPYC).", "DD-RSH-CAM relaxation, with a search for lower states, in our DFT code, 9 runs (60 to 61 atoms): 814 to 11,905 s each on 8 vCPUs (AMD EPYC, Intel Xeon).", "HSE06 single point, with a search for lower states, in our DFT code (61 atoms): 386 s on 8 vCPUs (AMD EPYC).", "DD-RSH-CAM single point, with a search for lower states, in our DFT code (61 atoms): 896 s on 8 vCPUs (Intel Xeon).", "HSE06 single point of a reference in our DFT code (1 atoms): 104 s on 8 vCPUs (AMD EPYC).", "r²SCAN single point, with a search for lower states, in our DFT code, 6 runs (60 to 61 atoms): 34 to 167 s each on 8 vCPUs (AMD EPYC, Intel Xeon).", "r²SCAN single point of a reference in our DFT code (1 atoms): 5 s on 8 vCPUs (AMD EPYC).", "G₀W₀ of the host in our DFT code (10 atoms): 34 s on 16 vCPUs (Intel Xeon).", "G₀W₀ of a doped supercell in our DFT code, 3 runs (61 atoms): 64 to 104 s each on 16 vCPUs (AMD EPYC, Intel Xeon)."]}